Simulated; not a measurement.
{"formula": "CoPd2Al3", "space_group": "P4/mmm", "property": "optical response and colour of a metal", "method": {"name": "r²SCAN", "program": "dft", "known_error": "In our tests on 21 metals, its reflectance near 633 nm missed the measured one by 4 percentage points in the median, but by 19 to 28 in copper, TiN and AuAl₂, and in an earlier test by 38 in VN."}, "notes": ["The spectrum is that of independent particles, without local fields or spin–orbit coupling. The free electrons' damping isn't calculated, but taken as 0.1 eV. The transitions between bands are smeared by 0.1 eV, and their lifetimes, which would smooth peaks and dips, are left out.", "A reflectance is a flat surface's at normal incidence, and the colour is that of its mirror reflection in daylight. They and ε are means over polarisations. The film is free-standing and has that mean ε, and the sunlight is AM1.5G. The sphere is far smaller than the wavelength, and a value for a range is a mean over photon energy. The dip is the lowest clear local minimum from 390 to 750 nm, and its place is only rough.", "These are the figures of the magnetic order that is given, and can change much with that order. The plasma energy and colour can be far off if the moments are false.", "The lowest plasmon is taken as the first energy at which ε₁ rises through zero with an ε₂ under 2, or under 5 if that zero is sharp. The strongest peak of energy loss can lie far higher. Over 8 eV ε₁ often grazes zero, so the plasmon can be many eV wide, and another zero could have counted. Its energy hasn't been tested against measurement.", "The remaining notes are on the crystal's structure and ground state.", "r²SCAN puts the magnetic metals Cr, Fe and Co too low in energy beside many of their compounds, so one that has been made can seem unstable, most of all where that element is among its competing phases.", "r²SCAN can give a metal moments that are too large, or that the real one lacks, and can choose the wrong order."], "values": {"unscreened_plasma_energy_of_free_electrons_eV": 5.91, "least_unscreened_plasma_energy_over_polarisations_eV": 3.22, "polarisation_of_plasmon_and_onset": "across c", "lowest_plasmon_eV": 18.34, "interband_onset_eV": null, "reflectance_percent": {"450 nm": 29, "550 nm": 37, "633 nm": 53, "650 nm": 57}, "permittivity_at_633_nm": {"ε1": -4.1, "ε2": 6.1}, "dip_in_reflectance": {"wavelength_nm": 480, "reflectance_percent": 26}, "interband_ε2": {"0.5 eV": 34, "0.75 eV": 40, "1 eV": 40, "1.25 eV": 10, "1.5 eV": 6.1, "2 eV": 5.8, "3 eV": 9.6, "5 eV": 6.6}, "plasmonic_quality_−ε1/ε2_at_633_nm": 0.66, "colour_CIELAB": {"L*": 69, "a*": 13, "b*": 13, "C*": 19}, "sunlight_absorbed_by_an_opaque_piece_percent": 35, "daylight_through_a_10_nm_film_percent": 55, "width_of_hyperbolic_range_eV": 0.0, "absorption_of_a_small_sphere_in_water_um2_per_um3": {"400 to 700 nm": 26, "700 to 1350 nm": 4.9}, "mean_interband_ε2_from_800_to_2500_nm": 27}, "structure": {"cell": {"a": 2.988, "c": 8.959}, "sites": [["Co", "1a", 0, 0, 0], ["Pd", "2g", 0, 0, 0.3292], ["Al", "1d", 0.5, 0.5, 0.5], ["Al", "2h", 0.5, 0.5, 0.1497]], "relaxed_in": "r²SCAN", "starting_structure": "a calculated one from the Alexandria database"}, "ground_state": {"method": "r²SCAN", "program": "dft", "energy_above_hull_meV_per_atom": 40, "magnetic_order": "antiferromagnetic"}, "notes_on_the_results": {"notes": ["The free electrons' plasma energy is 5.91 eV (6.9 across c and 3.2 along c). The plasmon is given for light polarised across c, where the crystal conducts best. That polarisation's ε₁ first rises through zero at 2.35 eV, but with an ε₂ of 5.0 that is too damped to count as a plasmon. With such a loss a zero counts only if its width is under a fifth of its energy, and this one's width is 0.84 eV. The lowest zero that is sharp, or has little loss, is the plasmon at 18.34 eV.", "Up to 8 eV, the mean ε₂ of the transitions between bands has local peaks of 60 at 0.9 eV and 13 at 3.3 eV. For light polarised across c, the ε₂ of the transitions between bands is already over 1 at 0.3 eV, the lowest energy that is looked at, so no onset is given. A clear window, in which it stays under 1 just above the plasmon, is looked for only where the plasmon lies under 5 eV.", "At 633 nm, depending on the polarisation, it reflects 56% across c and 48% along c, a contrast of 8 points.", "Between 0.5 and 5 eV, a small sphere of it in water absorbs with its most prominent peak at 2.16 eV, where its cross-section for each volume is 37 μm² per μm³ and ε is −2.3 + 5.3i for the polarisation that absorbs most. By 5 eV that cross-section has risen further, to 54. The sphere's plasmon needs ε₁ near −3.5 and a small ε₂.", "From 3.32 eV to 3.87 eV, ε₁ is negative for one polarisation and positive for another, and that is the widest of several such stretches. But to count as hyperbolic it has to be larger in size than ε₂ in both, and no such range is 0.05 eV wide. Within that stretch it comes nearest at 3.36 eV, where ε is 3.5 + 12i across c and −0.81 + 15i along c."]}, "run_times": {"this_property": ["r²SCAN single point with independent-particle optics (12 atoms, 576 k-points, 288-point k-mesh for the optics, 146 bands, k·p interpolation between the k-points, spin-polarised): 68 s on 16 vCPUs (AMD EPYC)."]}}